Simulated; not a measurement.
{"formula": "RbNdSe4", "space_group": "P4/nbm", "property": "band gap", "method": {"name": "HSE06, without phonons or spin–orbit coupling", "program": "our DFT code", "known_error": "In our tests on six semiconductors with 4f electrons in the core, HSE06's gap was narrower than the measured one, mostly an edge of absorption, by 0.35 eV on average and by up to 0.6."}, "notes": ["HSE06's band edges were sought on its k-mesh, at points where the ground state's bands lie at or near their edges, and where its own levels pointed to a narrower gap. So a place that symmetry doesn't fix is usually taken from those bands, and is only rough.", "Real 4f levels can lie within the gap, and absorb light below it.", "Coordinates of k are in the reciprocal axes of the conventional cell.", "The remaining notes are on the crystal's structure and ground state.", "Nd is calculated as trivalent, with its 4f electrons held in the core, so their moment and levels are left out. Its PAW file is pslibrary's, regenerated with an added f projector that was set by agreement with VASP."], "values": {"band_gap_eV": 1.34, "gap_type": "indirect", "valence_top_at": "Γ", "conduction_bottom_at": "near k = (0.28, 0.28, 0.01)", "least_direct_gap_eV": 2.12, "least_direct_gap_at": "Γ"}, "structure": {"origin_choice": 2, "cell": {"a": 6.367, "c": 8.573}, "sites": [["Rb", "2a", 0.25, 0.25, 0], ["Nd", "2b", 0.25, 0.25, 0.5], ["Se", "8m", 0.1169, 0.8831, 0.2926]], "relaxed_in": "r²SCAN+rVV10", "starting_structure": "a calculated one, made by putting other elements into a structure from the Materials Project or the Crystallography Open Database and relaxing it with the learned potential PET-OMat"}, "ground_state": {"method": "r²SCAN+rVV10", "program": "our DFT code", "energy_above_hull_meV_per_atom": 0, "band_gap_eV": 0.84, "magnetic_order_without_4f_moments": "none"}, "run_times": {"this_property": ["Our DFT code, HSE06 single point with band energies (12 atoms, 54 k-points, bands at 6 k-points): 6.6 min on 16 vCPUs (Intel Xeon)."]}}